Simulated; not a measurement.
{"formula": "Mg10Si3O14(OH)4", "space_group": "Pnnm", "property": "the elastic constants, and the bulk, shear and Young's moduli", "method": {"name": "small strains, starting from the crystal as relaxed in optB86b-vdW", "program": "VASP 6.6.1", "run_in": "optB86b-vdW", "as_run": ["VASP strained the relaxed crystal, in optB86b-vdW."], "in_general": "The cell is strained slightly along each independent direction, its atoms are relaxed, and the elastic constants are read from the stresses, in the ground state's own method and magnetic order. The moduli are Hill's means for a dense polycrystal at 0 K. They say how a perfect crystal gives at first, and nothing of when it yields or breaks. Our DFT code, VASP or ABINIT gives the forces and stresses, and our own scripts fit the constants to them. Outside our DFT code they also relax the atoms, and they correct VASP's stress for its cutoff."}, "notes": ["VASP strained the relaxed crystal, in optB86b-vdW."], "values": {"bulk_modulus_in_GPa": 143, "shear_modulus_in_GPa": 93, "Young's_modulus_in_GPa": 229}, "structure": {"cell": {"a": 5.128, "b": 14.04, "c": 8.768}, "sites": [["Mg", "4e", 0, 0, 0.3414], ["Mg", "4f", 0, 0.5, 0.3219], ["Mg", "4g", 0.332, 0.1742, 0], ["Mg", "8h", 0.1581, 0.8232, 0.176], ["H", "8h", 0.0793, 0.1903, 0.398], ["Si", "2a", 0, 0, 0], ["Si", "4g", 0.0145, 0.3764, 0], ["O", "4g", 0.0077, 0.2583, 0], ["O", "4g", 0.2947, 0.5861, 0], ["O", "4g", 0.3051, 0.9208, 0], ["O", "8h", 0.0186, 0.247, 0.3414], ["O", "8h", 0.1451, 0.0735, 0.1456], ["O", "8h", 0.1682, 0.4138, 0.157]], "relaxed_in": "optB86b-vdW", "starting_structure": "a published one from the Crystallography Open Database, whose coordinates are uncertain"}, "notes_on_the_results": {"notes": ["Elastic constants in GPa (atoms relaxed under strains of about 1%, x along a and y in the plane of a and b): C₁₁ = 265, C₁₂ = 65.5, C₁₃ = 90.0, C₂₂ = 292, C₂₃ = 72.3, C₃₃ = 272, C₄₄ = 87.1, C₅₅ = 93.3, C₆₆ = 86.5.", "A polycrystal, by Hill's mean: bulk modulus 143 GPa, shear modulus 93.0 GPa, Young's modulus 229 GPa, Poisson's ratio 0.23."]}, "run_times": {"this_calculation": ["The learned potential PET-OMat, finite-difference Hessian to precondition DFT's relaxation, 7 runs (70 atoms): 23 to 67 s each on 4 vCPUs (AMD EPYC), summing to 5.4 min.", "VASP, optB86b-vdW relaxation in a fixed cell for the elastic constants, 7 runs (70 atoms, 30 k-points): from 14 min (2 steps) to 49 min (3 steps) on 32 vCPUs, summing to 3.2 h.", "Together these used 103 vCPU-hours."]}}